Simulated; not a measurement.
{"formula": "Bi8Te9", "space_group": "R-3m", "property": "electron–phonon coupling and superconductivity", "method": {"name": "An attempt at harmonic phonons and their coupling to the electrons by linear response in PBEsol, without spin–orbit coupling", "program": "dft", "known_error": "In our tests on 33 superconductors, which were without spin–orbit coupling, it missed the measured transition temperatures by a factor of about two on average, and 19 values of λ that are inferred from experiment by a factor of 1.4."}, "notes": ["It's in PBEsol since the DFT code's linear response in r²SCAN, as we've set it up, could have outlasted the time that we give a run."], "caution": "The crystal's structure or ground state is in some doubt; see the notes after the results.", "structure": {"cell": {"a": 4.414, "c": 105.661}, "sites": [["Bi", "6c", 0, 0, 0.1176], ["Bi", "6c", 0, 0, 0.1745], ["Bi", "6c", 0, 0, 0.3526], ["Bi", "6c", 0, 0, 0.4126], ["Te", "3a", 0, 0, 0], ["Te", "6c", 0, 0, 0.0632], ["Te", "6c", 0, 0, 0.2348], ["Te", "6c", 0, 0, 0.298], ["Te", "6c", 0, 0, 0.4672]], "relaxed_in": "r²SCAN+rVV10", "starting_structure": "a calculated one from the Materials Project"}, "values": {"electron_phonon_coupling_lambda": null, "superconducting_temperature_K": null}, "ground_state": {"method": "r²SCAN+rVV10", "program": "dft", "energy_above_hull_meV_per_atom": 1, "magnetic_order": "none"}, "notes_on_the_results": {"notes": ["No value is given. On its mesh of k-points, and without spin–orbit coupling, PBEsol gives it a gap of about 0.1 eV, so the linear response wasn't started. The crystal may be a semiconductor, or a semimetal whose small pockets that mesh misses.", "The run wasn't on the structure given, but on the one to which it relaxes again in PBEsol without dispersion forces.", "The remaining notes are on the crystal's structure and ground state.", "The ground state's bands, in r²SCAN+rVV10, touch or overlap only slightly, and that functional can close a real gap.", "Spin–orbit coupling takes the ground state's density of states at the Fermi level from 0.01 to 0.07 per eV per atom."]}, "run_times": {"this_property": ["PBEsol single point (17 atoms, 25 k-points): 17 s on 4 vCPUs (Intel Xeon).", "PBEsol relaxation, 2 runs (17 atoms): 10 s (49 k-points, 7 steps) and 12 s (100 k-points, 4 steps) on 16 vCPUs.", "Together these used 7.0 vCPU-minutes."]}}